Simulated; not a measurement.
{"formula": "C5H6MnN8", "space_group": "Fdd2", "property": "electric field gradients and quadrupole couplings", "method": {"name": "r²SCAN+rVV10", "program": "dft", "known_error": "In our tests on 74 crystals, none a known magnet or with a U, 83 quadrupole couplings lay typically 10% from the measured ones, but small ones can be far off, and in four salts with nearly degenerate d orbitals Fe's Mössbauer splittings were mostly 1.6 to 3 times too large."}, "notes": ["The gradients are for atoms at rest. Vzz is the tensor's principal value of largest size. A coupling is the size of eQVzz/h, for the isotope's tabulated quadrupole moment Q (Stone, IAEA, INDC(NDS)-0833, 2021). A site's number counts its element's sites in the structure's order.", "The gradients are those of the magnetic state, whose order, uneven filling of the orbitals or slight distortion can give a site a gradient or an asymmetry that the structure's symmetry forbids. Where it makes a site's atoms differ, the largest is given. An NQR line leaves out the hyperfine field of that order, which would split it.", "Our tests had no ²H, and no ¹⁴N in a molecule. Where water or a CH₃, NH₃ or NH₄ group turns, a measured coupling is an average, and can be far smaller.", "The remaining notes are on the crystal's structure and ground state.", "r²SCAN makes azides too stable beside N₂. So an azide can seem stable though the real one would release energy by giving off N₂.", "Without a U, the gap in r²SCAN+rVV10 of a compound with moments on an open d shell can be several times too narrow.", "r²SCAN+rVV10 can choose the wrong magnetic order, or give one to a crystal that really has none."], "caution": "Some of these results are doubtful; see the notes after them.", "values": {"sites": {"Mn": {"Vzz_1e21_V_per_m2": -1.04, "asymmetry": 0.9, "Vzz_axis": "at 58° to its shortest bond (to N)", "isotope": "55Mn", "quadrupole_coupling_size_MHz": 8.3, "highest_NQR_line_MHz": 2.23}, "C1": {"Vzz_1e21_V_per_m2": 2.69, "asymmetry": 0.72}, "C2": {"Vzz_1e21_V_per_m2": 3.3, "asymmetry": 0.65}, "C3": {"Vzz_1e21_V_per_m2": 3.35, "asymmetry": 0.8}, "C4": {"Vzz_1e21_V_per_m2": 2.85, "asymmetry": 0.87}, "C5": {"Vzz_1e21_V_per_m2": 1.17, "asymmetry": 0.42}, "N1": {"Vzz_1e21_V_per_m2": -8.24, "asymmetry": 0.35, "isotope": "14N", "quadrupole_coupling_size_MHz": 4.07, "highest_NQR_line_MHz": 3.41}, "N2": {"Vzz_1e21_V_per_m2": -8.68, "asymmetry": 0.47, "isotope": "14N", "quadrupole_coupling_size_MHz": 4.29, "highest_NQR_line_MHz": 3.72}, "N3": {"Vzz_1e21_V_per_m2": -1.52, "asymmetry": 0.52, "isotope": "14N", "quadrupole_coupling_size_MHz": 0.749, "highest_NQR_line_MHz": 0.658}, "N4": {"Vzz_1e21_V_per_m2": 4.31, "asymmetry": 0.24, "isotope": "14N", "quadrupole_coupling_size_MHz": 2.13, "highest_NQR_line_MHz": 1.72}, "N5": {"Vzz_1e21_V_per_m2": -0.81, "asymmetry": 0.03, "isotope": "14N", "quadrupole_coupling_size_MHz": 0.398, "highest_NQR_line_MHz": 0.301}, "N6": {"Vzz_1e21_V_per_m2": 6.75, "asymmetry": 0.08, "isotope": "14N", "quadrupole_coupling_size_MHz": 3.34, "highest_NQR_line_MHz": 2.57}, "N7": {"Vzz_1e21_V_per_m2": -0.8, "asymmetry": 0.4, "isotope": "14N", "quadrupole_coupling_size_MHz": 0.398, "highest_NQR_line_MHz": 0.338}, "N8": {"Vzz_1e21_V_per_m2": 4.28, "asymmetry": 0.24, "isotope": "14N", "quadrupole_coupling_size_MHz": 2.11, "highest_NQR_line_MHz": 1.71}, "H1": {"Vzz_1e21_V_per_m2": 2.82, "asymmetry": 0.04, "isotope": "2H", "quadrupole_coupling_size_MHz": 0.195, "highest_NQR_line_MHz": 0.148}, "H2": {"Vzz_1e21_V_per_m2": 2.69, "asymmetry": 0.03, "isotope": "2H", "quadrupole_coupling_size_MHz": 0.186, "highest_NQR_line_MHz": 0.141}, "H3": {"Vzz_1e21_V_per_m2": 2.75, "asymmetry": 0.08, "isotope": "2H", "quadrupole_coupling_size_MHz": 0.19, "highest_NQR_line_MHz": 0.147}, "H4": {"Vzz_1e21_V_per_m2": 2.78, "asymmetry": 0.07, "isotope": "2H", "quadrupole_coupling_size_MHz": 0.192, "highest_NQR_line_MHz": 0.147}, "H5": {"Vzz_1e21_V_per_m2": 2.77, "asymmetry": 0.03, "isotope": "2H", "quadrupole_coupling_size_MHz": 0.191, "highest_NQR_line_MHz": 0.145}, "H6": {"Vzz_1e21_V_per_m2": 2.76, "asymmetry": 0.06, "isotope": "2H", "quadrupole_coupling_size_MHz": 0.191, "highest_NQR_line_MHz": 0.146}}}, "structure": {"cell": {"a": 15.709, "b": 29.677, "c": 7.323}, "sites": [["Mn", "16b", 0.0201, 0.0565, -0.0001], ["C", "16b", 0.0555, 0.4343, 0.103], ["C", "16b", 0.061, 0.4321, 0.9127], ["C", "16b", 0.0814, 0.0502, 0.4002], ["C", "16b", 0.0861, 0.0492, 0.5887], ["C", "16b", 0.1056, 0.1726, 0.5748], ["N", "16b", 0.0089, 0.0598, 0.3121], ["N", "16b", 0.0168, 0.0568, 0.6903], ["N", "16b", 0.0206, 0.2298, 0.1733], ["N", "16b", 0.0382, 0.3784, 0.4784], ["N", "16b", 0.0712, 0.357, 0.364], ["N", "16b", 0.0855, 0.4904, 0.4999], ["N", "16b", 0.0911, 0.2348, 0.2106], ["N", "16b", 0.1037, 0.3351, 0.2501], ["H", "16b", 0.0685, 0.1499, 0.6609], ["H", "16b", 0.0688, 0.2037, 0.5615], ["H", "16b", 0.1121, 0.4287, 0.185], ["H", "16b", 0.1044, 0.2922, 0.9082], ["H", "16b", 0.1138, 0.1577, 0.44], ["H", "16b", 0.1129, 0.2928, 0.5689]], "relaxed_in": "r²SCAN+rVV10", "starting_structure": "a measured one from the Crystallography Open Database"}, "ground_state": {"method": "r²SCAN+rVV10", "program": "dft", "energy_above_hull_meV_per_atom": 303, "magnetic_order": "antiferromagnetic"}, "notes_on_the_results": {"notes": ["By Löwdin's projections, Mn's d orbitals hold 5.24 electrons, and dxy + dx²−y² − (dxz + dyz)/2 − dz² is +0.01, with z along the axis of Vzz. These counts move charge from anions to cations, so they compare only between sites with like neighbours, and to about 0.03 electron. A positive imbalance makes Vzz more positive, but uneven p orbitals, which aren't counted, often outweigh it.", "Where the asymmetry is near 1, Vzz's sign and axis say little.", "The remaining notes are on the crystal's structure and ground state.", "Its volume ends 5% smaller than in the measured structure from which it began."]}, "run_times": {"this_property": ["r²SCAN+rVV10 single point with electric field gradients (80 atoms, 48 k-points, spin-polarised): 2.5 min on 16 vCPUs (AMD EPYC).", "r²SCAN+rVV10 single point (80 atoms, 48 k-points, spin-polarised): 3.0 min on 16 vCPUs (AMD EPYC).", "Together these used 88 vCPU-minutes."]}}